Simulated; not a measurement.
{"formula": "HfRhIr", "space_group": "P6_3/mmc", "property": "orbital make-up of the electronic states", "method": {"name": "r²SCAN, with Löwdin's projections of the states", "program": "our DFT code", "known_error": "In our tests on 61 crystals, our DFT code and VASP agreed within 0.05 eV on a centre and 1 point on a share nine times in ten, but another choice of orbitals often changes a share by 10 to 60% of itself, and typically moves a centre by 0.1 eV, or by 0.3 for an early metal's d and 0.7 for a metal's p."}, "notes": ["Our DFT code projects the states on free atoms' orbitals, made orthogonal by Löwdin's method, and our own script averages over energy, so counts and shares are approximate.", "A shell's centre is the mean energy of the middle 80% of its filled states, over all its element's atoms, and its marks are the means around their 10% and 90% points. Its count includes its share of the bonds, so a formally empty shell has one too.", "Energies are from the Fermi level, and states are counted down to −12 eV, or −17 for Hf 5d. A shell may have gaps between its marks, so its centre is a mean and needn't be a level. Weight in a distant band can pull a mark far out, and the centre too.", "Densities of states are of both spins, and are converged to about 5%, except beside narrow peaks and in dips. Those at the Fermi level are averaged over about 0.1 eV, so beside a steep edge they take in its tail.", "The rest of the states lies in shells that aren't named, such as most elements' outer s, or in no orbital, as between the atoms. Most metals' empty p shells aren't projected on, so their neighbours' counts and shares take in part of that weight.", "These states are calculated without spin–orbit coupling, which would split Hf 5d and Ir 5d."], "values": {"filled_shells": {"Hf 5d": {"electrons_per_atom": 2.9, "centre_eV": -3.27, "lower_mark_eV": -5.5, "upper_mark_eV": -0.9}, "Rh 4d": {"electrons_per_atom": 8.3, "centre_eV": -2.97, "lower_mark_eV": -5.0, "upper_mark_eV": -1.2}, "Ir 5d": {"electrons_per_atom": 8.0, "centre_eV": -2.96, "lower_mark_eV": -5.1, "upper_mark_eV": -1.0}}, "states_at_the_fermi_level_per_eV_per_atom": 0.58, "mean_states_per_eV_per_atom_in_ranges_from_the_fermi_level": {"−1.5 to 0 eV": 0.87, "−0.3 to 0 eV": 0.44, "0 to 0.3 eV": 0.7, "0 to 1.5 eV": 0.45}, "shares_at_the_fermi_level_percent": {"Ir 5d": 33, "Rh 4d": 29, "Hf 5d": 19, "the rest": 19}, "states_at_the_fermi_level_per_eV_per_atom_of_its_element": {"Hf 5d": 0.33, "Rh 4d": 0.5, "Ir 5d": 0.57}}, "structure": {"cell": {"a": 4.475, "c": 5.487}, "sites": [["Hf", "2c", "1/3", "2/3", 0.25], ["Rh", "2d", "1/3", "2/3", 0.75], ["Ir", "2a", 0, 0, 0]], "relaxed_in": "r²SCAN", "starting_structure": "a calculated one from the Alexandria database"}, "ground_state": {"method": "r²SCAN", "program": "our DFT code", "energy_above_hull_meV_per_atom": 78, "magnetic_order": "none"}, "notes_on_the_results": {"notes": ["Within 1.5 eV of the Fermi level the density of states, per eV and atom and averaged over about 0.1 eV, is highest (1.97) at the lower end of that range. Within 1.5 eV of the Fermi level it is lowest (0.16) at +1.45 eV."]}, "run_times": {"this_property": ["Our DFT code, r²SCAN single point with density of states (6 atoms, 567 k-points, 3,468-point k-mesh for the density of states): 44 s on 4 vCPUs (Intel Xeon)."]}}